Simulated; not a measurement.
{"subject": "A step of wet etching: the Ge–H bond of GeH₃–H, attacked in water by water, with 3 further water molecules", "context": "The molecule can be a dissolved product of etching. The etchant is met in rinses and every aqueous bath. Clusters and etchants are crossed systematically, so this needn't be a workable etch, and one step's rate isn't a film's etch rate.", "cluster_smiles": "[GeH3:1][H:2]", "etchant_smiles": "[OH2:3]", "numbered_atoms": "1 is the centre, 2 leaves it, and 3 or an atom like it attacks. Protons on N, O, S and halogens are free to move, so the names are of the starting forms.", "total_charge": 0, "method": {"search": "A learned potential (OrbMol-v2), with a correction for the solvent that we fitted to DFT, searched at random for the complexes, intermediates and saddles, with protons passing directly or by way of the other molecules. It kept only paths on which the named etchant breaks the named bond, though a water may bind the centre too, and which leave the cluster's other bonds whole. So an attack by another of the molecules, on another bond or on a capping group may be faster. Most of that search ran on a quicker network that we taught to copy the potential, which then refined the lowest. All structures are closed shells, so no path by way of radicals, or of the solid's own electrons and holes, was searched.", "structures_and_vibrations": "B3LYP-D4 in PySCF, in a C-PCM continuum of water with SMD's radii (but at least 2 Å for metals), then converged the lowest candidates, followed each saddle downhill to both its ends by relaxations in short steps, and gave the vibrations, by differences of its forces. Its basis is def2-SVP on H to F, and def2-TZVP on heavier atoms without the main groups' f functions, with diffuse functions on N, chalcogens and halogens. Every structure, vibration and energy here is from DFT or beyond. ", "energies": "Final energies are single points by PySCF, in the def2-TZVPD basis with density fitting, in SMD's continuum of water at 25 °C, with SMD18's radii for Br and I and at least 2 Å for each metal. Elements past Kr have def2's scalar-relativistic core potentials, and there is no other relativity, no spin–orbit coupling and no counterpoise correction. The second continuum is C-PCM, with 1.2 times the van der Waals radii (1.32 Å for H, and at least 2.4 Å for metals) and no surface tensions. The values in a vacuum are on the same structures. There most ions with two or more negative charges don't bind their last electrons, which only the basis holds in. CCSD(T) is a composite estimate of its basis limit in a vacuum, with ωB97M-V's solvation energy added: Hartree–Fock in quadruple zeta, MP2's correlation extrapolated from triple and quadruple zeta (both by PySCF), and Psi4's DLPNO-CCSD(T) less its local MP2 in triple zeta, with its normal cut-offs, but for a tight one on pairs and looser ones on triples. The bases are jun-cc-pV(n+d)Z for H, B to F and Al to Cl, cc-pwCVnZ for the d block, and aug-cc-pwCVnZ less its highest diffuse shell for the heavier p block, with core potentials from Cu on. The d block's outer cores and the heavier p block's d shells are correlated, and other cores are frozen. On 14 small reactions of ours, the local approximation was 0.014 eV (0.6% of their mean size) from canonical CCSD(T) on average, and at most 0.04 eV (3%), and bound every complex a little too weakly.", "charges_and_bond_orders": "Charges, Wiberg's bond orders (both in intrinsic atomic orbitals) and frontier levels are ωB97M-V's in SMD. Atoms are numbered by their lines in that point's own structure, and angles are in degrees.", "free_energies": "A free energy adds to each method's energy the zero-point and thermal terms of a rigid rotor and harmonic oscillator, with Grimme's free-rotor entropy for soft modes, at 1 mol/L. Each state is the lowest arrangement that was found for it, with no symmetry number or entropy of conformers, so values are for one bond. Changes of conformer and of hydrogen bonds, the moves of protons away from an intermediate's centre or within the reactants' and products' complexes, and a metal's uptake of water are all taken to be fast.", "barriers_and_rates": "The barrier is the largest rise in free energy along the path, from the separate reactants, their complex, or any intermediate that is reached before that rise's top. B3LYP-D4, with estimated thermal terms, judges which minima off the path are so reached. But where such a minimum seemed deep enough to raise the barrier, and its way in lay within about 30 kJ/mol of that top, ωB97M-V at 25 °C settles it for all methods. Every method's barrier is along the path that is lowest by ωB97M-V, which needn't be its own lowest. Rates are Eyring's, with no tunnelling or recrossing. The continuum is that of pure water at 25 °C at every temperature, which is a rough stand-in for a hot or concentrated bath, and its own entropy is counted in the energy. Bringing molecules together costs a gas's entropy here, so a barrier from the separate reactants probably grows too fast with temperature, by roughly 15 kJ/mol in 100 K, and these rates give no reliable activation energy."}, "known_errors": "These calculations missed their check against measurements, in every method. On 31 measured rates of molecules in water, ωB97M-V's barriers are 13 kJ/mol (17%) off on average, which is over a hundredfold in rate. It orders 49 of 53 clearly different pairs of molecules' rates rightly, but its differences are about as far off as the measured ones are large. Against 19 etch rates of Si, Ge and their compounds, each taken as one site's barrier, it's 27 kJ/mol (30%) off, and orders only 16 of 21 clear pairs rightly, so it doesn't predict selectivities. Its 22 activation energies are 30 kJ/mol (51%) too low on average. No molecule tested an oxidation, fluoride's attack on Si, or any bond of Si or Ge but Si–O, and nothing tested HfO₂, ZrO₂, a low-k film or any III–V compound but AlN. For bonds of Ge, ωB97M-V rightly makes SiGe slower than Si in TMAH, but with a barrier 40 kJ/mol (46%) too high. That of Ge in H₂O₂ is 57 (83%) too high, which wrongly makes it slower than Si there, though it really etches far faster. In our own tests, three new searches in place of the one, with an earlier and less thorough way of following them up, moved 102 barriers by 4 kJ/mol (6%) on average, 13 of them by over 10, and by at most 26. Converging and vibrating the structures again in a triple-zeta basis on every atom moved 21 smaller cases' barriers by 1.2 kJ/mol (1.4%) on average, and by at most 4. The forces leave out the grid's response. Adding it, on a finer grid, moved 34 structures' free energies by 0.3 kJ/mol on average (0.4% of a typical barrier), and by at most 3.", "separate_reactants": {"about": "The zero of every level is the cluster alone at 1 mol/L, and the etchant together with its waters at 13.8 mol/L, which is pure water's 55.3 shared among such clusters, each in the continuum.", "cluster": {"centre": "Ge1", "centre's_charge": 0.4, "centre's_neighbours": [{"atoms": "Ge1–H2", "group": "H, which leaves", "length_ang": 1.539, "bond_order": 0.97, "charge": -0.1}, {"atoms": "Ge1–H3", "group": "H", "length_ang": 1.539, "bond_order": 0.97, "charge": -0.1, "angle_from_the_leaving_atom": 110}, {"atoms": "Ge1–H4", "group": "H", "length_ang": 1.539, "bond_order": 0.97, "charge": -0.1, "angle_from_the_leaving_atom": 109}, {"atoms": "Ge1–H5", "group": "H", "length_ang": 1.539, "bond_order": 0.97, "charge": -0.1, "angle_from_the_leaving_atom": 109}], "highest_filled_eV": -11.562, "lowest_empty_eV": 1.465}, "etchant_with_its_waters": {"molecules": "4 H₂O", "highest_filled_eV": -11.552}}, "mechanism": "direct: no adduct of the new group was found to lie on the path", "lowest_path_found": [{"point": "the reactants' complex", "molecules": "GeH₄ + 4 H₂O", "free_energy_at_25_C_kJ_per_mol": {"ωB97M-V": 18.4, "PBE0-D3(BJ)": 17.0, "r²SCAN-D4": 18.0, "LC-ωPBE-D3(BJ)": 18.0, "CCSD(T)": 19.6, "ωB97M-V in C-PCM": 25.9}, "energy_without_thermal_terms_by_ωB97M-V_kJ_per_mol": -12.9, "centre": "Ge1", "centre's_charge": 0.39, "centre's_neighbours": [{"atoms": "Ge1–H2", "group": "H, which leaves", "length_ang": 1.537, "bond_order": 0.97, "charge": -0.1}, {"atoms": "Ge1–H7", "group": "H", "length_ang": 1.539, "bond_order": 0.97, "charge": -0.1, "angle_from_the_leaving_atom": 110}, {"atoms": "Ge1–H8", "group": "H", "length_ang": 1.539, "bond_order": 0.97, "charge": -0.1, "angle_from_the_leaving_atom": 110}, {"atoms": "Ge1–H9", "group": "H", "length_ang": 1.54, "bond_order": 0.97, "charge": -0.09, "angle_from_the_leaving_atom": 110}]}, {"point": "saddle 1", "what": "Between the two ends of its descents, Ge1–O4 forms, Ge1–H2 breaks, H11 moves from O3 to O6, H13 moves from O4 to O3, H14 moves from O5 to H2 and H16 moves from O6 to O5.", "unstable_mode_per_cm": "420i", "that_mode_mostly_changes": ["H2–H14", "O5–H14", "Ge1–H2"], "free_energy_at_25_C_kJ_per_mol": {"ωB97M-V": 187.8, "PBE0-D3(BJ)": 175.0, "r²SCAN-D4": 165.5, "LC-ωPBE-D3(BJ)": 188.2, "CCSD(T)": 208.4, "ωB97M-V in C-PCM": 197.1}, "energy_without_thermal_terms_by_ωB97M-V_kJ_per_mol": 155.4, "centre": "Ge1", "centre's_charge": 0.58, "centre's_neighbours": [{"atoms": "Ge1–H2", "group": "H, which leaves", "length_ang": 1.785, "bond_order": 0.54, "charge": -0.29}, {"atoms": "Ge1–O4", "group": "OH", "length_ang": 2.06, "bond_order": 0.39, "charge": -0.95, "hydrogen_bonds_accepted": 1, "angle_from_the_leaving_atom": 174}, {"atoms": "Ge1–H7", "group": "H", "length_ang": 1.54, "bond_order": 0.93, "charge": -0.13, "angle_from_the_leaving_atom": 89}, {"atoms": "Ge1–H8", "group": "H", "length_ang": 1.538, "bond_order": 0.93, "charge": -0.12, "angle_from_the_leaving_atom": 89}, {"atoms": "Ge1–H9", "group": "H", "length_ang": 1.538, "bond_order": 0.93, "charge": -0.11, "angle_from_the_leaving_atom": 91}], "other_changing_bonds": [{"atoms": "H2–H14", "length_ang": 1.202, "bond_order": 0.23}, {"atoms": "O5–H14", "length_ang": 1.09, "bond_order": 0.57}, {"atoms": "O5–H16", "length_ang": 1.056, "bond_order": 0.6}, {"atoms": "O6–H16", "length_ang": 1.459, "bond_order": 0.23}]}, {"point": "the products' complex", "molecules": "GeH₄O + H₂ + 3 H₂O", "free_energy_at_25_C_kJ_per_mol": {"ωB97M-V": 16.4, "PBE0-D3(BJ)": 20.7, "r²SCAN-D4": 13.0, "LC-ωPBE-D3(BJ)": 19.4, "CCSD(T)": 18.8, "ωB97M-V in C-PCM": 16.8}, "energy_without_thermal_terms_by_ωB97M-V_kJ_per_mol": 5.9, "centre": "Ge1", "centre's_charge": 0.83, "centre's_neighbours": [{"atoms": "Ge1–H2", "group": "H₂, which leaves", "length_ang": 3.563, "bond_order": 0, "charge": -0.0}, {"atoms": "Ge1–O4", "group": "OH", "length_ang": 1.824, "bond_order": 0.74, "charge": -0.87, "hydrogen_bonds_accepted": 1}, {"atoms": "Ge1–H7", "group": "H", "length_ang": 1.538, "bond_order": 0.93, "charge": -0.12}, {"atoms": "Ge1–H8", "group": "H", "length_ang": 1.534, "bond_order": 0.95, "charge": -0.1}, {"atoms": "Ge1–H9", "group": "H", "length_ang": 1.538, "bond_order": 0.94, "charge": -0.11}]}], "barrier": {"at_25_C_kJ_per_mol": {"ωB97M-V": 187.8, "PBE0-D3(BJ)": 175.0, "r²SCAN-D4": 165.5, "LC-ωPBE-D3(BJ)": 188.2, "CCSD(T)": 208.4, "ωB97M-V in C-PCM": 197.1}, "range_over_the_methods_kJ_per_mol": 42.9, "that_range_as_percent_of_ωB97M-V's_barrier": 23, "by_ωB97M-V_it_runs": "from the separate reactants to saddle 1", "its_parts_by_ωB97M-V_kJ_per_mol": {"energy_in_a_vacuum": 192.6, "the_continuum": -37.2, "zero_point_energy": -4.2, "thermal_enthalpy": -4.1, "minus_T_times_entropy": 40.8}, "the_same_rise_by_the_structures'_B3LYP-D4_kJ_per_mol": 188.7}, "rates": [{"celsius": 25, "barrier_by_ωB97M-V_kJ_per_mol": 187.8, "log10_of_the_rate_per_second_in_pure_water": {"ωB97M-V": -20.1, "PBE0-D3(BJ)": -17.9, "r²SCAN-D4": -16.2, "LC-ωPBE-D3(BJ)": -20.2, "CCSD(T)": -23.7, "ωB97M-V in C-PCM": -21.7}}, {"celsius": 80, "barrier_by_ωB97M-V_kJ_per_mol": 195.6, "log10_of_the_rate_per_second_in_pure_water": {"ωB97M-V": -16.1, "PBE0-D3(BJ)": -14.2, "r²SCAN-D4": -12.8, "LC-ωPBE-D3(BJ)": -16.1, "CCSD(T)": -19.1, "ωB97M-V in C-PCM": -17.4}}, {"celsius": 160, "barrier_by_ωB97M-V_kJ_per_mol": 207.1, "log10_of_the_rate_per_second_in_pure_water": {"ωB97M-V": -12.0, "PBE0-D3(BJ)": -10.5, "r²SCAN-D4": -9.3, "LC-ωPBE-D3(BJ)": -12.1, "CCSD(T)": -14.5, "ωB97M-V in C-PCM": -13.1}}], "net_reaction": {"about": "That bond's reaction with the neutral reagent, between separate molecules in the continuum with no explicit water, each at 1 mol/L but for water, which is pure. Against eight measured equilibria, ωB97M-V's net reactions are 28 kJ/mol (109%) too favourable for the four in which HF replaces a borate's OH, and 6 (47%) off on average for the rest.", "smiles": "O + [GeH4] >> [H][H] + [OH][GeH3]", "free_energy_at_25_C_kJ_per_mol": {"ωB97M-V": 1.5, "PBE0-D3(BJ)": 7.2, "r²SCAN-D4": -1.9, "LC-ωPBE-D3(BJ)": 5.3, "CCSD(T)": 4.7, "ωB97M-V in C-PCM": -0.6}, "energy_without_thermal_terms_by_ωB97M-V_kJ_per_mol": 14.8}, "starts_in_the_search": 10574, "series": ["Ge–H, with H or SiH₃ on the centre, in which what changes is the number of SiH₃ groups on the centre", "Ge–H, with H or GeH₃ on the centre, in which what changes is the number of GeH₃ groups on the centre", "GeH₃–H with each etchant"], "structures_ang": {"the separate cluster": ["Ge 0.000 0.000 -0.001", "H 1.130 0.026 -1.045", "H -1.244 -0.674 -0.605", "H -0.348 1.440 0.415", "H 0.462 -0.792 1.236"], "the reactants' complex": ["Ge -1.887 -1.284 -0.947", "H -1.784 -0.278 0.210", "O 0.128 2.354 0.405", "O 0.581 0.450 2.338", "O 1.321 0.737 -1.475", "O 1.678 -1.216 0.439", "H -1.423 -0.618 -2.255", "H -0.995 -2.504 -0.651", "H -3.347 -1.748 -1.101", "H 0.556 1.853 -0.334", "H 0.657 3.159 0.507", "H 0.370 1.188 1.712", "H -0.279 0.149 2.669", "H 1.465 -0.026 -0.860", "H 0.640 0.430 -2.093", "H 1.262 -0.705 1.177", "H 1.058 -1.940 0.260"], "saddle 1": ["Ge 0.819 -1.211 -0.697", "H -0.721 -2.109 -0.786", "O 1.172 1.978 0.552", "O 2.509 -0.061 -0.442", "O -2.399 -0.842 0.126", "O -1.424 1.339 0.912", "H 0.205 -0.115 -1.590", "H 0.695 -1.176 0.835", "H 1.571 -2.371 -1.371", "H 1.582 2.227 1.394", "H -0.448 1.521 0.780", "H 2.893 0.175 -1.301", "H 1.749 1.233 0.181", "H -1.616 -1.458 -0.318", "H -3.038 -0.639 -0.582", "H -1.968 0.069 0.444", "H -1.582 1.442 1.864"], "the products' complex": ["Ge 1.082 -2.398 -0.398", "H 1.343 0.494 1.667", "O -1.807 -0.214 1.061", "O -0.128 -1.134 -0.910", "O -1.196 2.363 0.316", "O 0.675 1.395 -1.450", "H 1.900 -1.842 0.780", "H 1.938 -2.608 -1.654", "H 0.306 -3.665 0.002", "H -2.745 -0.372 0.877", "H -1.662 0.744 0.858", "H -0.759 -0.898 -0.185", "H 1.379 1.146 2.058", "H -0.731 2.850 1.014", "H 0.465 1.591 -2.376", "H -0.492 2.109 -0.333", "H 0.434 0.439 -1.326"]}, "run_times": ["search by a learned potential (OrbMol-v2) plus a model of solvation, 2 runs (12 to 17 atoms): 287 to 1,000 s each on 16 vCPUs (AMD EPYC).", "convergence of saddles, with the descents to their ends, by B3LYP-D4 in C-PCM water, in PySCF, 3 runs (17 atoms): 547 to 777 s each on 4 vCPUs (AMD EPYC).", "relaxation of the lowest candidates by B3LYP-D4 in C-PCM water, in PySCF, 7 runs (2 to 17 atoms): 12 to 249 s each on 4 vCPUs (AMD EPYC).", "vibrations by B3LYP-D4 in C-PCM water, in PySCF, 3 runs (17 atoms): 149 to 163 s each on 16 vCPUs (AMD EPYC, Intel Xeon).", "search by a learned potential (OrbMol-v2) plus a model of solvation, 4 runs (2 to 6 atoms): 10 to 15 s each on 4 vCPUs (AMD EPYC).", "vibrations by B3LYP-D4 in C-PCM water, in PySCF, 5 runs (2 to 12 atoms): 4 to 235 s each on 4 vCPUs (AMD EPYC, Intel Xeon).", "def2-TZVPD single points in PySCF, in four functionals in SMD water, and in ωB97M-V also in C-PCM and a vacuum, 8 runs (2 to 17 atoms): 5 to 209 s each on 4 vCPUs (AMD EPYC)."]}